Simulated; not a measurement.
{"property": "core-level binding energies and their shifts (XPS)", "surface": "bare Cu(111)", "species": "What this step leaves on the surface.", "step": "Dissociative adsorption, on bare Cu(111): Mo(CO)₆ dissociates at its bond to CO", "equation": "Mo(CO)₆ → Mo(CO)₅* + CO*", "notation": "A star marks what is bound to the surface. CO is carbonyl.", "molecules": ["Mo(CO)₆, hexacarbonylmolybdenum"], "structure_from": "r²SCAN+rVV10 in our DFT code relaxed it, after a search with a learned potential. In that functional the step's energy is -1.87 eV, where a negative one is downhill. That doesn't show that the step occurs, and the product may have lower forms.", "series": ["Core levels after a step on several surfaces: Mo(CO)₆ dissociates at its bond to CO, changing the surface", "Core levels after a step on bare Cu(111): M(CO)₆ dissociates at its bond to CO, changing the central atom M", "Core levels after a step on bare Cu(111): MoL₆ dissociates at its bond to L, changing the ligand L"], "slab": "The slab was cut from the bulk crystal, with 4 atomic layers. The lowest 2 are held at the bulk's places. Here its cell has 64 Cu, Mo, 6 C and 6 O in all, on 0.88 nm², which makes 1.14 of the added species per nm².", "definition": "A binding energy is the energy that takes one electron out of that atom's core shell, with the other electrons relaxed and the nuclei held, as in the main line of an X-ray photoelectron spectrum (XPS). It counts from the Fermi level. For a shift from a gas, the clean face's work function is added. A shift is this line less the other, so that a positive one is a higher binding energy. Its initial-state part is the change in the depth of the shell's Kohn–Sham level without a hole, and its final-state part is the rest, which is negative where the hole is better screened. Satellites, multiplets and vibrations are left out.", "method": "Plane-wave PAW DFT in VASP 6.6.1, in r²SCAN, RPBE and PBEsol, all on that one structure, with a cutoff of 450 eV, real-space projectors, Gaussian smearing of 0.15 eV, a shifted 4×4 mesh, and the Coulomb kernel cut off across the vacuum. The PAW files are Cu, Mo_sv, C and O. Each energy is the difference of two self-consistent total energies, with and without the hole (ΔSCF). The hole is spherical and has no spin, and the rest of the core is frozen. The runs have no spin. The electron goes to the Fermi level. Our own classical correction, for a charge and its mirror image with the calculated dipole, takes out the repulsion of the hole's periodic images. Charges are Bader's, from critic2, and count the hole's own. They're only a rough guide to a shift, since a hole makes its atom's basin swell, and the border between two atoms of one element moves easily. So a species' gain of Bader electrons overstates what the hole draws from the slab, most of all where its atom is bonded to the surface. A bond here is a distance within about 0.4 Å of the sum of two covalent radii.", "scale": "The calculation gives only differences, so each functional is made to match one measured line of each element, which no shift depends on: Mo 3d5/2 at 227.9 eV from the Fermi level in molybdenum (as given by the X-Ray Data Booklet); C 1s at 290.84 eV in CH4 gas (as given by Wang and Chong, 2025); O 1s at 539.9 eV in H2O gas (as given by Ozaki et al., 2016); Cu 2p3/2 at 932.7 eV from the Fermi level in copper (as given by the X-Ray Data Booklet).", "known_errors": "Our lab check was on faces of metals, clean and with atoms or small molecules. r²SCAN missed 19 measured shifts of the substrate's own top atoms by 0.07 eV on average, or 20% of their mean size (RPBE by 0.06 eV and PBEsol by 0.06 eV), and by 0.1 at most, and had the right sign in 15 of the 15 of 0.2 eV or more. It missed 34 binding energies by 0.20 eV on average, or 0.05% (RPBE by 0.26 eV and PBEsol by 0.27 eV), and by 0.7 at most. In a change of those from one species or surface to another it missed by 0.29 eV, or 23% of the changes' mean size. That met our own marks. It had no case like this one, with such a species on this sort of substrate, so these values' errors may be larger. A transition metal's own line in a compound is less sure: r²SCAN missed 6 measured shifts of Ti, Cr, Fe and Co between gases by 0.45 eV on average, or 18% (HSE06 by 0.30 eV). The scale of Mo is set in a metallic crystal, and carries over to other materials less well. On such scales r²SCAN's binding energies of gases were off from measurements by -0.1 to +0.1 eV for Sn, -1.2 to -0.3 eV for Ti, -1.1 to -0.3 eV for Cr, +0.3 to +0.4 eV for Fe and +0.2 to +0.9 eV for Co (at most 0.3%), and no other element was tested. A distance between such a line and another element's has that error too, and shifts between like compounds should be surer. On the molecules by which we chose the PAW files, r²SCAN's shifts differed on average from those of all-electron PySCF, whose whole core relaxes, by 0.17 eV for Mo (3%; 4 molecules; 0.04 eV in the final-state part alone), 0.05 eV for C (1%; 10 molecules; 0.03 eV in the final-state part alone), 0.03 eV for O (2%; 8 molecules; 0.05 eV in the final-state part alone) and 0.09 eV for Cu (16%; 3 molecules; 0.10 eV in the final-state part alone). In tests on Al, Cu or Ru, a line moved by 0.02 eV on average and 0.07 at most with the holes twice as far apart, at the same coverage (6 holes, in PBEsol); by 0.01 eV on average and 0.02 at most with a finer k-mesh (6 holes, in PBEsol); by 0.04 eV on average and 0.14 at most with a cutoff of 600 eV and exact projectors (6 holes, in r²SCAN). At the top of a tall species the holes' distance moved one by 0.11 eV. No thicker slab of a metal was tested. No shift of a surface species from a free molecule was checked against measurements, and such a one also has the error of the face's vacuum level. The lines are for this coverage, and include the field of the species in the other cells. In three PBEsol tests outside metals, a quarter of the coverage moved a line by 0.14 to 0.37 eV, or 14 to 27% of the species' change to the vacuum level. A line also depends on its structure: bonds 0.02 Å shorter moved one molecule's Hf 4f by 0.22 eV.", "substrate": {"about": "Its own lines are of a hole in a supercell of 64 atoms of the bulk crystal, at the slab's calculated lattice. The scales' crystals have lattices of their own, so even a pure metal's line can differ a little from the one that sets its scale.", "binding_energy_eV": {"Cu 2p3/2": {"r²SCAN": 932.8, "RPBE": 932.81, "PBEsol": 932.81}}, "clean_face's_work_function_eV": {"r²SCAN": 4.85, "RPBE": 4.61, "PBEsol": 4.92}, "work_function_with_the_species_in_r²SCAN_eV": 5.28}, "lines": [{"line": "Mo 3d5/2", "atom": "Mo1", "which_is": "Mo in C5MoO5, bonded to 5 C, and to 2 Cu of the surface", "atoms_like_it_with_itself": 1, "bond_lengths_ang": {"C": [1.99, 2.05, 2.05, 2.06, 2.06], "surface Cu": [2.67, 2.68]}, "height_over_the_clean_face's_outermost_heavy_atom_ang": 2.3, "binding_energy_eV": {"r²SCAN": 227.96, "RPBE": 227.97, "PBEsol": 227.9}, "shifts": [{"from": "free Mo(CO)6's Mo bonded to 6 C", "eV": {"r²SCAN": -2.03, "RPBE": -2.13, "PBEsol": -1.97}, "initial-state_part_in_r²SCAN_eV": 0.27, "final-state_part_in_r²SCAN_eV": -2.3}], "in_r²SCAN": {"bader_charge_without_and_with_the_hole_e": [1.27, 0.92], "species'_gain_of_bader_electrons_with_the_hole": 0.87, "correction_for_the_hole's_images_already_included_eV": -0.02}}, {"line": "C 1s", "atom": "C2", "which_is": "C in CO, bonded to O, and to 3 Cu of the surface", "atoms_like_it_with_itself": 1, "bond_lengths_ang": {"O": [1.17], "surface Cu": [2.02, 2.02, 2.04]}, "height_over_the_clean_face's_outermost_heavy_atom_ang": 1.5, "binding_energy_eV": {"r²SCAN": 285.61, "RPBE": 285.51, "PBEsol": 285.75}, "shifts": [{"from": "free Mo(CO)6's C bonded to O and Mo", "eV": {"r²SCAN": -2.94, "RPBE": -2.93, "PBEsol": -2.73}, "initial-state_part_in_r²SCAN_eV": 0.23, "final-state_part_in_r²SCAN_eV": -3.17}], "in_r²SCAN": {"bader_charge_without_and_with_the_hole_e": [0.72, 0.03], "species'_gain_of_bader_electrons_with_the_hole": 1.17, "correction_for_the_hole's_images_already_included_eV": 0.0}}, {"line": "O 1s", "atom": "O3", "which_is": "O in CO, bonded to C", "atoms_like_it_with_itself": 1, "bond_lengths_ang": {"C": [1.17]}, "height_over_the_clean_face's_outermost_heavy_atom_ang": 2.6, "binding_energy_eV": {"r²SCAN": 531.34, "RPBE": 531.32, "PBEsol": 531.42}, "shifts": [{"from": "free Mo(CO)6's O bonded to C", "eV": {"r²SCAN": -3.59, "RPBE": -3.64, "PBEsol": -3.45}, "initial-state_part_in_r²SCAN_eV": -0.39, "final-state_part_in_r²SCAN_eV": -3.2}], "in_r²SCAN": {"bader_charge_without_and_with_the_hole_e": [-1.06, -0.72], "species'_gain_of_bader_electrons_with_the_hole": 1.02, "correction_for_the_hole's_images_already_included_eV": 0.0}}, {"line": "C 1s", "atom": "C4", "which_is": "C in C5MoO5, bonded to O and Mo, and to Cu of the surface", "atoms_like_it_with_itself": 2, "bond_lengths_ang": {"O": [1.15], "Mo": [2.06], "surface Cu": [2.45]}, "height_over_the_clean_face's_outermost_heavy_atom_ang": 2.6, "binding_energy_eV": {"r²SCAN": 285.99, "RPBE": 285.84, "PBEsol": 286.05}, "shifts": [{"from": "free Mo(CO)6's C bonded to O and Mo", "eV": {"r²SCAN": -2.56, "RPBE": -2.6, "PBEsol": -2.43}, "initial-state_part_in_r²SCAN_eV": -0.02, "final-state_part_in_r²SCAN_eV": -2.54}], "in_r²SCAN": {"bader_charge_without_and_with_the_hole_e": [0.81, 0.18], "species'_gain_of_bader_electrons_with_the_hole": 0.89, "correction_for_the_hole's_images_already_included_eV": -0.01}}, {"line": "C 1s", "atom": "C5", "which_is": "C in C5MoO5, bonded to O and Mo", "atoms_like_it_with_itself": 3, "bond_lengths_ang": {"O": [1.15], "Mo": [2.05]}, "height_over_the_clean_face's_outermost_heavy_atom_ang": 2.5, "binding_energy_eV": {"r²SCAN": 286.03, "RPBE": 285.87, "PBEsol": 286.07}, "shifts": [{"from": "free Mo(CO)6's C bonded to O and Mo", "eV": {"r²SCAN": -2.52, "RPBE": -2.58, "PBEsol": -2.41}, "initial-state_part_in_r²SCAN_eV": 0.0, "final-state_part_in_r²SCAN_eV": -2.52}], "in_r²SCAN": {"bader_charge_without_and_with_the_hole_e": [0.84, 0.21], "species'_gain_of_bader_electrons_with_the_hole": 0.89, "correction_for_the_hole's_images_already_included_eV": -0.01}}, {"line": "O 1s", "atom": "O6", "which_is": "O in C5MoO5, bonded to C", "atoms_like_it_with_itself": 5, "bond_lengths_ang": {"C": [1.15]}, "height_over_the_clean_face's_outermost_heavy_atom_ang": 2.8, "binding_energy_eV": {"r²SCAN": 532.37, "RPBE": 532.3, "PBEsol": 532.37}, "shifts": [{"from": "free Mo(CO)6's O bonded to C", "eV": {"r²SCAN": -2.56, "RPBE": -2.66, "PBEsol": -2.5}, "initial-state_part_in_r²SCAN_eV": -0.26, "final-state_part_in_r²SCAN_eV": -2.3}], "in_r²SCAN": {"bader_charge_without_and_with_the_hole_e": [-1.15, -0.74], "species'_gain_of_bader_electrons_with_the_hole": 0.81, "range_of_the_like_atoms'_initial-state_shifts_from_this_one_eV": [-0.07, 0.04], "correction_for_the_hole's_images_already_included_eV": -0.02}}, {"line": "Cu 2p3/2", "atom": "Cu7", "which_is": "surface Cu bonded to 9 Cu, and to C of the species", "atoms_like_it_with_itself": 2, "bond_lengths_ang": {"Cu": "2.49 to 2.61", "species C": [2.45]}, "height_over_the_clean_face's_outermost_heavy_atom_ang": 0.2, "binding_energy_eV": {"r²SCAN": 932.65, "RPBE": 932.64, "PBEsol": 932.64}, "shifts": [{"from": "the substrate's own line", "eV": {"r²SCAN": -0.15, "RPBE": -0.17, "PBEsol": -0.17}, "initial-state_part_in_r²SCAN_eV": -0.22, "final-state_part_in_r²SCAN_eV": 0.07}], "in_r²SCAN": {"bader_charge_without_and_with_the_hole_e": [0.06, 0.55], "correction_for_the_hole's_images_already_included_eV": 0.0}}, {"line": "Cu 2p3/2", "atom": "Cu8", "which_is": "surface Cu bonded to 9 Cu, and to C of the species", "atoms_like_it_with_itself": 3, "bond_lengths_ang": {"Cu": "2.50 to 2.56", "species C": [2.02]}, "height_over_the_clean_face's_outermost_heavy_atom_ang": 0.1, "binding_energy_eV": {"r²SCAN": 933.01, "RPBE": 933.0, "PBEsol": 933.01}, "shifts": [{"from": "the substrate's own line", "eV": {"r²SCAN": 0.2, "RPBE": 0.19, "PBEsol": 0.2}, "initial-state_part_in_r²SCAN_eV": 0.25, "final-state_part_in_r²SCAN_eV": -0.05}], "in_r²SCAN": {"bader_charge_without_and_with_the_hole_e": [0.1, 0.57], "range_of_the_like_atoms'_initial-state_shifts_from_this_one_eV": [-0.03, 0.03], "correction_for_the_hole's_images_already_included_eV": 0.0}}, {"line": "Cu 2p3/2", "atom": "Cu9", "which_is": "surface Cu bonded to 9 Cu, and to Mo of the species", "atoms_like_it_with_itself": 2, "bond_lengths_ang": {"Cu": "2.47 to 2.67", "species Mo": [2.68]}, "height_over_the_clean_face's_outermost_heavy_atom_ang": 0.0, "binding_energy_eV": {"r²SCAN": 932.73, "RPBE": 932.73, "PBEsol": 932.73}, "shifts": [{"from": "the substrate's own line", "eV": {"r²SCAN": -0.07, "RPBE": -0.08, "PBEsol": -0.08}, "initial-state_part_in_r²SCAN_eV": -0.1, "final-state_part_in_r²SCAN_eV": 0.03}], "in_r²SCAN": {"bader_charge_without_and_with_the_hole_e": [-0.06, 0.44], "correction_for_the_hole's_images_already_included_eV": 0.0}}], "agreement_of_the_functionals": {"shifts_whose_sign_they_agree_on": 8, "shifts_whose_sign_they_disagree_on": 0, "other_shifts_within_0.1_eV_of_zero_in_one_or_more": 1, "their_mean_span": "0.12 eV, or 7% of the shifts' mean size"}, "clean_face's_top_atoms'_binding_energies_in_r²SCAN_eV": ["Cu bonded to 9 Cu, 0.0 Å deep: 932.48", "Cu bonded to 12 Cu, 2.0 Å deep: 932.77"], "structure": {"about": "In Å, with z along the outward normal. The atoms with lines are numbered, and the rest of the species and the slab's nearest atoms follow.", "cell_ang": [[10.07, 0.0, 0.0], [-5.035, 8.721, 0.0], [0.0, 0.0, 22.0]], "atoms": ["Mo1 0.00 0.00 0.00", "C2 -1.27 5.83 -0.85", "O3 -1.33 5.86 0.31", "C4 -0.01 2.04 0.29", "C5 2.04 0.10 0.21", "O6 3.14 0.19 0.53", "Cu7 -0.02 2.15 -2.16", "Cu8 -1.27 4.37 -2.25", "Cu9 -1.35 0.04 -2.32", "C -2.04 -0.02 0.23", "O -3.14 -0.01 0.57", "O 0.01 3.10 0.73", "C 0.07 -2.05 0.23", "O 0.12 -3.12 0.65", "C 0.01 -0.04 1.99", "O 0.01 -0.07 3.14", "Cu -0.01 6.57 -2.25", "Cu -2.53 6.57 -2.29", "Cu -0.02 -2.08 -2.17", "Cu -2.53 0.76 -4.36", "Cu -3.82 0.04 -2.35", "Cu 1.32 0.05 -2.33", "Cu -1.27 -1.42 -4.34", "Cu -1.25 2.94 -4.30", "Cu -2.56 2.23 -2.33", "Cu -2.55 -2.16 -2.34", "Cu -0.02 0.75 -4.33", "Cu 1.26 4.37 -2.33", "Cu -3.81 4.40 -2.33", "Cu 2.53 2.24 -2.34", "Cu -2.53 5.12 -4.36", "Cu -0.02 5.12 -4.36", "Cu 1.22 2.92 -4.33", "Cu -6.27 0.06 -2.36", "Cu 3.76 4.41 -2.32", "Cu -3.80 -1.43 -4.34", "Cu -3.79 2.95 -4.36"]}, "run_times": ["the ground state of a slab in VASP, in PBEsol and then RPBE and then r²SCAN (77 atoms): 1,976 s on 16 vCPUs (AMD EPYC).", "a core hole of a slab in VASP, in PBEsol and then RPBE and then r²SCAN, 9 runs (77 atoms): 1,612 to 3,284 s each on 16 vCPUs (AMD EPYC, Intel Xeon)."]}